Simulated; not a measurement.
{"formula": "Hf12In3Bi", "space_group": "P4/mmm", "property": "electric field gradients and quadrupole couplings", "method": {"name": "r²SCAN", "program": "dft", "known_error": "In our tests on 74 crystals, 83 quadrupole couplings of various elements lay typically 10% from the measured ones, and within 25% four times in five, though small ones can be far off."}, "notes": ["The gradients are for atoms at rest. Vzz is the tensor's principal value of largest size. A coupling is the size of eQVzz/h, for the isotope's tabulated quadrupole moment Q (Stone, IAEA, INDC(NDS)-0833, 2021, and for Bi arXiv:2503.19488). A site's number counts its element's sites in the structure's order. The gradients are calculated with harder PAW data than usual, which can change the gradients at elements other than Bi by about a tenth.", "Spin–orbit coupling is left out, which can move the gradients at and beside Hf, In and Bi. In our tests it moved some heavy elements' by next to nothing, and Bi's in Bi₂Se₃ by over half."], "structure": {"cell": {"a": 4.413, "c": 17.835}, "sites": [["Hf", "1a", 0, 0, 0], ["Hf", "1b", 0, 0, 0.5], ["Hf", "2g", 0, 0, 0.2463], ["Hf", "4i", 0, 0.5, 0.1236], ["Hf", "4i", 0, 0.5, 0.3702], ["In", "1c", 0.5, 0.5, 0], ["In", "2h", 0.5, 0.5, 0.2485], ["Bi", "1d", 0.5, 0.5, 0.5]], "relaxed_in": "r²SCAN", "starting_structure": "a calculated one from the Alexandria database"}, "values": {"sites": {"Hf1": {"Vzz_1e21_V_per_m2": -15.8, "asymmetry": 0.0, "isotope": "177Hf", "quadrupole_coupling_size_MHz": 1291, "highest_NQR_line_MHz": 277}, "Hf2": {"Vzz_1e21_V_per_m2": -41.2, "asymmetry": 0.0, "isotope": "177Hf", "quadrupole_coupling_size_MHz": 3354, "highest_NQR_line_MHz": 719}, "Hf3": {"Vzz_1e21_V_per_m2": -16.2, "asymmetry": 0.0, "isotope": "177Hf", "quadrupole_coupling_size_MHz": 1322, "highest_NQR_line_MHz": 283}, "Hf4": {"Vzz_1e21_V_per_m2": -14.9, "asymmetry": 0.08, "isotope": "177Hf", "quadrupole_coupling_size_MHz": 1214, "highest_NQR_line_MHz": 260}, "Hf5": {"Vzz_1e21_V_per_m2": -25.1, "asymmetry": 0.08, "isotope": "177Hf", "quadrupole_coupling_size_MHz": 2043, "highest_NQR_line_MHz": 438}, "In1": {"Vzz_1e21_V_per_m2": -1.02, "asymmetry": 0.0, "isotope": "115In", "quadrupole_coupling_size_MHz": 19.0, "highest_NQR_line_MHz": 3.17}, "In2": {"Vzz_1e21_V_per_m2": -0.16, "asymmetry": 0.0, "isotope": "115In", "quadrupole_coupling_size_MHz": 3.05, "highest_NQR_line_MHz": 0.509}, "Bi": {"Vzz_1e21_V_per_m2": -1.4, "asymmetry": 0.0, "Vzz_axis": "along c", "isotope": "209Bi", "quadrupole_coupling_size_MHz": 14.3, "highest_NQR_line_MHz": 2.38}}}, "ground_state": {"method": "r²SCAN", "program": "dft", "energy_above_hull_meV_per_atom": 30, "magnetic_order": "none"}, "notes_on_the_results": {"notes": ["By Löwdin's projections, Bi's p orbital along the axis of Vzz holds 1.20 electrons, and the two across it 1.20 each on average. These counts move charge from anions to cations, so they compare only between sites with like neighbours, and to about 0.03 electron. In our tests an imbalance of under 0.2 electron followed the gradient poorly.", "At Hf1, Hf2, Hf3, Hf4, Hf5, In1 and In2, a coarser mesh of k-points may change the gradient by up to a quarter, or by 0.04 × 10²¹ V/m² where it is small."]}, "run_times": {"this_property": ["r²SCAN single point with electric field gradients (16 atoms, 600 k-points, 800 eV cutoff): 3.1 min on 16 vCPUs (Intel Xeon).", "r²SCAN single point with electric field gradients (16 atoms, 256 k-points, 800 eV cutoff): 6.1 min on 4 vCPUs (Intel Xeon).", "r²SCAN single point (16 atoms, 676 k-points): 70 s on 16 vCPUs (Intel Xeon).", "Together these used 93 vCPU-minutes."]}}